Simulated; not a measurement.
{"formula": "La4S3", "space_group": "R-3m", "property": "one free layer's structure and bands, and the energy to peel it off the crystal", "method": {"name": "r²SCAN+rVV10", "program": "dft", "known_error": "Layers with moments or a Hubbard U are all but untested against measurement, and in our tests of r²SCAN+rVV10 on others its exfoliation energies lay within the wide scatter of measurements for three crystals and 35% under the one measurement for a fourth, and of gapless layers only graphene has been compared, whose work function it put 0.3 eV too low."}, "notes": ["The layer's values leave out spin–orbit coupling.", "The free layer keeps the order of spins that it has within the crystal, and no other was tried.", "r²SCAN can give a metal moments that the real one lacks, so the layer's may be false, and so may the bands that it has with them.", "The layer was relaxed with about 14 Å of vacuum between its images, keeping its symmetry, and wasn't tested for distortions or unstable vibrations. Its cell is converged to about 0.3% by its stress, with any steps made between relaxations in fixed cells.", "The space group and the ground state are the bulk crystal's, as are the sizes of the errors in the later notes, though their warnings about the method hold for the layer too."], "caution": "Some of these results are doubtful; see the notes after them.", "structure": {"free_layer": {"layer_group_in_its_standard_setting": "p-3m1", "cell": {"a": 4.104, "b": 4.104, "gamma": 120.0}, "columns": ["element", "x", "y", "height_Å", "moment_within_its_sphere_μB"], "atoms": [["La", 0.0, 0.0, -5.05, -0.27], ["La", 0.6667, 0.3333, -1.748, 0.02], ["La", 0.3333, 0.6667, 1.748, -0.02], ["La", 0.0, 0.0, 5.05, 0.27], ["S", 0.3333, 0.6667, -3.43, -0.02], ["S", 0.0, 0.0, 0.0, 0.0], ["S", 0.6667, 0.3333, 3.43, 0.02]], "relaxed_in": "r²SCAN+rVV10"}, "bulk_crystal": {"cell": {"a": 4.116, "c": 40.721}, "sites": [["La", "6c", 0, 0, 0.1249], ["La", "6c", 0, 0, 0.376], ["S", "3a", 0, 0, 0], ["S", "6c", 0, 0, 0.2495]], "relaxed_in": "r²SCAN+rVV10", "starting_structure": "a calculated one from the Alexandria database"}}, "values": {"exfoliation_energy_meV_per_Å2": 89.9, "exfoliation_energy_meV_per_atom": 188, "exfoliation_energy_from_a_better_stacking_meV_per_Å2": 96.3, "layer_band_gap_eV": 0.0, "layer_states_at_fermi_level_per_eV_per_atom": 0.44, "layer_work_function_eV": 3.23, "layer_magnetic_order": "antiferromagnetic", "layer_thickness_between_outermost_nuclei_Å": 10.1, "layer_strain_when_freed_percent": -0.3, "layer_spacing_in_the_crystal_Å": 13.57, "shortest_contact_between_layers_Å": 4.15}, "ground_state": {"method": "r²SCAN+rVV10", "program": "dft", "energy_above_hull_meV_per_atom": 68, "magnetic_order": "antiferromagnetic"}, "notes_on_the_results": {"notes": ["By an estimate from runs of rigid layers, the crystal would gain 6.4 meV/Å² by sliding its layers to another stacking.", "The shortest contact between the crystal's layers is La–La, which may be partly a chemical bond, unlike those in the van der Waals crystals of our tests.", "The remaining notes are on the crystal's structure and ground state.", "Only some starts reach its moments, and DFT often gives such a metal moments that the real one lacks, so this one's may not be real."]}, "run_times": {"this_property": ["r²SCAN+rVV10 single point, 7 runs (7 atoms, spin-polarised): from 17 s (196 k-points, cell with vacuum) to 2.2 min (980 k-points) on 16 vCPUs (AMD EPYC), summing to 7.1 min.", "r²SCAN+rVV10 relaxation in a fixed cell, 3 runs (7 atoms, 196 k-points, spin-polarised, cell with vacuum, 4 steps): 24 to 27 s each on 16 vCPUs (AMD EPYC), summing to 77 s.", "r²SCAN+rVV10 single point with band energies (7 atoms, 196 k-points, bands at 104 k-points, spin-polarised, cell with vacuum): 28 s on 16 vCPUs (AMD EPYC).", "Together these used 2.4 vCPU-hours."]}}